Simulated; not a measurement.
{"formula": "TmNiSb", "space_group": "F-43m", "property": "lattice thermal conductivity", "of": {"temperature_K": 600}, "method": {"name": "the phonons' Boltzmann equation with three-phonon, four-phonon and isotope scattering, and wave-like tunnelling between branches, on forces from r²SCAN", "program": "Our DFT code, phono3py 4.13 and FourPhonon 1.3, with our own scripts for the force constants", "known_error": "In our test of r²SCAN near 300 K on 44 crystals that are bonded in three dimensions, it lay typically 13% above single crystals' measured values and 50% above polycrystals', and one in ten was off by a factor of 2."}, "notes": ["The conductivity is a mean over directions, for the perfect lattice as it is at 0 K, whether or not that survives to this temperature.", "The force constants were fitted to the forces in 78 randomly displaced supercells, with Born charges found by perturbation theory in our DFT code with r²SCAN.", "The strongest bonds set the cubic forces' share, which says little of a loosely held atom.", "The carriers' medians are weighted by the heat that each mode carries, and that of the free path needn't be the product of the other two. These medians follow whichever modes still carry the heat, so more scattering can raise them.", "Branches are counted from the lowest at each wavevector.", "The phonons' mesh has 4,913 wavevectors, and a listed mode's share of the heat is that of all its equivalent wavevectors together. The modes nearest Γ also stand for the longer waves that the mesh misses, so their shares, and those of the lowest frequencies, depend on the mesh.", "Tunnelling between branches is in the conductivity, and is left out of the shares of the heat and of the medians.", "The grains' walls are taken to scatter every phonon.", "The 4f levels of Tm, which scatter phonons and hold heat in a real crystal, are left out.", "Wavevectors q are in the reciprocal axes of the conventional cell.", "Our tests of these vibrations against measurement had no crystal with a partly filled 4f shell in the core.", "The values leave out spin–orbit coupling.", "The remaining notes are on the crystal's structure and ground state.", "Tm is calculated as trivalent, with its 4f electrons held in the core, so their moment and levels are left out. Its PAW file is pslibrary's, regenerated with an added f projector that was set by agreement with VASP.", "Tm's empty 4f level may really lie below the conduction band, and narrow the gap.", "The ground state's values with spin–orbit coupling are our DFT code's without it, plus the changes that VASP finds in r²SCAN, since our DFT code can't add it with our PAW files that hold 4f electrons in the core."], "caution": "The crystal's structure or ground state is in some doubt; see the notes after the results.", "structure": {"cell": {"a": 6.247}, "sites": [["Tm", "4a", 0, 0, 0], ["Ni", "4c", 0.25, 0.25, 0.25], ["Sb", "4b", 0.5, 0.5, 0.5]], "relaxed_in": "r²SCAN", "starting_structure": "a measured one from the Crystallography Open Database"}, "values": {"conductivity_W_per_m_K": 5.1, "isotopically_pure_conductivity_W_per_m_K": 5.2, "conductivity_in_100_nm_grains_W_per_m_K": 3.9, "frequency_below_which_heat_is_carried_in_100_nm_grains_cm-1": {"50%": 79, "90%": 148}, "percent_of_heat_by_the_lowest_three_branches_in_100_nm_grains": 79, "lattice_thermal_diffusivity_mm2_per_s": 2.5, "isochoric_heat_capacity_MJ_per_m3_K": 2.02, "heat_carriers": {"median_free_path_nm": 20, "median_speed_km_per_s": 2.3, "median_lifetime_ps": 8.1, "percent_of_heat_capacity_that_carries_half_the_heat": 2.9}, "frequency_below_which_heat_is_carried_cm-1": {"50%": 67, "90%": 146}, "percent_of_heat_by_frequency_cm-1": {"0 to 20": 5, "20 to 40": 16, "40 to 60": 22, "60 to 80": 18, "80 to 100": 11, "100 to 120": 10, "120 to 140": 4, "140 to 160": 13, "over 160": 2}, "percent_of_heat_by_branch": {"1": 22, "2": 25, "3": 35, "4": 9, "5": 6, "6": 2, "7 to 9": 1}, "modes_that_carry_the_most_heat": [{"branch": 3, "at": "q = (1/17, 1/17, 1/17)", "equivalent_wavevectors": 8, "frequency_cm-1": 24, "speed_km_per_s": 4.3, "lifetime_ps": 54, "percent_of_heat": 4.1}, {"branch": 3, "at": "q = (3/17, 1/17, 1/17)", "equivalent_wavevectors": 24, "frequency_cm-1": 47, "speed_km_per_s": 4.4, "lifetime_ps": 21, "percent_of_heat": 3.5}, {"branch": 3, "at": "q = (2/17, 2/17, 0)", "equivalent_wavevectors": 12, "frequency_cm-1": 39, "speed_km_per_s": 4.3, "lifetime_ps": 22, "percent_of_heat": 1.9}, {"branch": 1, "at": "q = (1/17, 1/17, 1/17)", "equivalent_wavevectors": 8, "frequency_cm-1": 15, "speed_km_per_s": 2.8, "lifetime_ps": 56, "percent_of_heat": 1.7}, {"branch": 2, "at": "q = (1/17, 1/17, 1/17)", "equivalent_wavevectors": 8, "frequency_cm-1": 15, "speed_km_per_s": 2.8, "lifetime_ps": 56, "percent_of_heat": 1.7}, {"branch": 3, "at": "q = (3/17, 3/17, 1/17)", "equivalent_wavevectors": 24, "frequency_cm-1": 59, "speed_km_per_s": 4.1, "lifetime_ps": 13, "percent_of_heat": 1.7}, {"branch": 2, "at": "q = (5/17, 3/17, 1/17)", "equivalent_wavevectors": 48, "frequency_cm-1": 51, "speed_km_per_s": 2.7, "lifetime_ps": 15, "percent_of_heat": 1.6}, {"branch": 3, "at": "q = (2/17, 2/17, 2/17)", "equivalent_wavevectors": 8, "frequency_cm-1": 47, "speed_km_per_s": 4.2, "lifetime_ps": 32, "percent_of_heat": 1.6}], "heat_capacity_weighted_anharmonic_linewidth_percent_of_frequency": 2.1, "cubic_forces_at_classical_thermal_displacements_percent_of_harmonic": 19, "four_phonon_percent_of_heat_carrying_phonons_scattering": 12, "tunnelling_percent_of_conductivity": 2}, "ground_state": {"method": "r²SCAN", "program": "our DFT code", "energy_above_hull_meV_per_atom": 0, "magnetic_order_without_4f_moments": "none"}, "notes_on_the_results": {"notes": ["The conductivity would be 17% higher without four-phonon scattering, and 2% lower in the relaxation-time approximation.", "Our own correction for the longest sound waves, which phono3py's mesh samples poorly, gives 6% of the conductivity.", "By the fitted force constants, the lowest optical mode at Γ is 162 cm⁻¹, with 55% of its kinetic energy on Sb and 45% on Tm; and the lowest mode of the waves that double the cell, at X, is 84 cm⁻¹, moving the atoms mostly along the wavevector, with 67% of its kinetic energy on Tm and 33% on Sb. A mode can be low because its atoms are heavy, so these shares needn't show which atom is held most loosely.", "A separate calculation of its harmonic spectrum, by frozen waves, found no imaginary mode at its own wavevectors.", "The remaining notes are on the crystal's structure and ground state.", "Without spin–orbit coupling, a narrow gap in r²SCAN of a compound of Sb, Te, Hg or Tl can be too wide as well as too narrow."]}, "run_times": {"this_property": ["Drawing of randomly displaced supercells: 1 s on 4 vCPUs (Intel Xeon).", "Our DFT code, r²SCAN single point, 82 runs: from 15 s (18 atoms, 48 k-points) to 79 s (30 atoms, 80 k-points) on 16 vCPUs, summing to 42 min.", "Our DFT code, r²SCAN DFPT permittivity and Born charges with their ground state (3 atoms, 7×7×7 k-mesh, 10×10×10 non-uniform k-mesh for the field's response in a reduced basis): 64 s on 4 vCPUs (AMD EPYC).", "phono3py and FourPhonon, phonon Boltzmann transport with three-phonon scattering and randomly sampled four-phonon processes, after a fit of force constants to given forces (3 atoms, 4,913 three-phonon q-points): 99 s on 16 vCPUs (Intel Xeon).", "Together these used 12 vCPU-hours."]}}